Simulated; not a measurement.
{"material": "amorphous SiO₂/largely crystalline HfO₂ with an oxide layer of Sn", "family": "dipole layers between amorphous silica and largely crystalline hafnia", "design": {"dopant": "Sn", "codopant": null, "share": 50}, "added_cations_1e14_per_cm2": {"Sn": 7.26}, "method": "Learned potentials made this structure. NEP89 quenched the two films, and PET-MAD relaxed them, and then, with every mass set to 25 u, melted the middle of the stack at 5000 K, held it at 3200 K for 4.5 ps, cooled it to 1400 K in 9 ps and then to 100 K, and relaxed it. r²SCAN at 500 eV (PAW, Γ point, dipole correction) then relaxed it for up to 12 steps, towards 0.12 eV/Å. Atoms tagged 0 stayed where the potentials put them, and those tagged 2 moved as one body. The undoped stacks' and crystalline oxides' values were calculated beforehand in the DFT code, with the same PAW files. A threshold shift is the vacuum step of a blank, which is the same stack with a layer of HfO₂, less this stack's.", "check_against_measurements": "This method missed its check: for six elements, differences between mean shifts were 0.32 V off, where 0.25 was allowed and predicting no change gives 0.44. That supports a large change's direction, and not its size. The other quantities are unchecked. No measured shift was compared for Sn.", "limits": "There is no silicon channel, gate metal or fixed charge, and the layer was put at the interface by hand. The potentials have no explicit long-range electrostatics. PET-MAD's energies favour large dipoles more than r²SCAN's do, so it probably exaggerates differences between layers. The slab's free faces can set its gap. The melt's height is fixed by an assumed volume for each oxide, which the added thickness mostly repeats.", "note": "This is one small glass. Its step scatters from glass to glass by 0.6 to 1.2 V, depending on the layer, so only the mean of many is a prediction. A state's shares are as the DFT code divides it among the atoms, and another division would give other shares.", "zero_of_the_shifts": "The blank only adds HfO₂ to HfO₂, which should shift nothing, yet its vacuum step lies 0.26 ± 0.05 V from that of the stack with no layer, for an unknown cause. So the zero of these shifts is unsure by about that much, and those from the blank were mostly more negative than the measured ones. This layer's mean shift is negative from the blank and positive from the stack with no layer, so the calculation doesn't show which way it moves a threshold.", "threshold_shift_of_all_cells_V": {"mean": -0.005, "standard_error": 0.066, "cells": 121, "mean_from_the_stack_with_no_layer": 0.246}, "r2SCAN": {"vacuum_step_hafnia_less_silica_eV": -2.151, "slab_gap_eV": 3.446, "highest_filled_state_shares": {"O": 0.96, "Si": 0.01, "Hf": 0.02, "Sn": 0.01}, "lowest_empty_state_shares": {"O": 0.62, "Si": 0.03, "Hf": 0.03, "Sn": 0.32}, "threshold_shift_V": 1.124, "largest_force_left_eV_per_angstrom": 0.082, "dopants": {"Sn": {"effective_coordination_number": 4.85, "oxygen_bond_angstrom": 2.009, "share_of_its_oxygens_on_Si": 0.42, "share_of_its_oxygens_on_Hf": 0.52}}, "Si_O_Si_bridges": 41, "oxygens_on_one_Si": 14, "O_O_bonds": 0}, "structure_from_the_learned_potentials": {"cell_angstrom": [10.5, 10.5, 29.0], "elements": "O Si O Si O O O O O O Si O Si O O O O Si O Si O O O Si O O Si O O O O Si Si Si O O Si O Si O O O O O O O Si Si Si O Si O Si Si O Si O O O O Si O Si Si O O O O O O Si O O Hf O O O O O O O Hf O O Hf O O Hf Hf Hf Hf O O O O O Hf O O O O O Hf O Hf Hf Hf O Hf O Hf Hf O O O Hf O Hf Hf O O O O Hf O O O O O O Hf O O Hf O O Hf O O Hf Hf O O O Sn O O O Sn O Sn O O O O O O O Sn Sn O Sn Sn O O Sn O O", "tags": "100011000101101101011011100110011111000111001110001001111000010000000100112112122211122211122211212112212121122112112112212212222112221121122211111111111111111111111111", "positions_angstrom": [[0.869, 3.372, 10.023], [8.499, 0.38, 6.276], [6.005, 5.307, 7.868], [9.253, 5.872, 6.811], [9.172, 3.538, 11.733], [6.969, 3.47, 9.74], [2.183, 1.842, 8.057], [8.112, 10.235, 7.719], [0.698, 2.908, 6.136], [6.341, 8.816, 8.858], [9.8, 2.844, 6.983], [1.889, 2.878, 14.675], [0.954, 1.967, 9.199], [5.594, 0.103, 7.25], [0.929, 4.644, 12.336], [9.481, 9.915, 11.864], [1.512, 9.627, 7.725], [6.743, 8.211, 10.287], [10.091, 1.973, 8.32], [9.549, 6.965, 9.656], [4.402, 4.002, 9.694], [7.318, 10.379, 5.264], [6.532, 1.0, 9.568], [4.063, 3.521, 11.225], [6.463, 9.508, 11.206], [7.854, 5.862, 5.979], [1.434, 7.113, 5.962], [1.243, 4.987, 16.394], [2.862, 8.36, 9.672], [1.994, 0.681, 5.696], [9.397, 4.352, 7.35], [1.786, 8.078, 10.861], [0.435, 0.057, 11.653], [10.494, 4.252, 11.08], [5.487, 2.724, 11.644], [5.938, 6.996, 10.988], [5.011, 2.874, 6.061], [5.503, 6.865, 5.761], [4.252, 7.87, 5.769], [8.306, 7.735, 10.34], [0.403, 7.77, 10.054], [0.752, 0.726, 10.204], [9.069, 6.907, 8.074], [4.816, 9.271, 5.053], [1.538, 9.372, 11.775], [2.525, 5.966, 14.299], [6.203, 6.88, 12.624], [2.5, 8.381, 8.117], [2.096, 2.129, 6.452], [8.59, 2.023, 6.254], [3.346, 6.186, 12.881], [5.71, 4.23, 5.48], [5.738, 3.947, 8.744], [3.3, 9.83, 15.338], [7.26, 7.949, 13.253], [6.75, 2.137, 10.691], [9.841, 5.494, 10.244], [1.685, 7.072, 7.581], [0.053, 6.23, 5.843], [9.991, 10.393, 5.97], [1.025, 9.971, 6.195], [6.765, 5.383, 12.858], [6.66, 10.376, 8.432], [6.28, 5.552, 6.267], [3.852, 8.416, 7.236], [5.303, 1.534, 5.179], [3.381, 3.003, 6.027], [5.571, 2.79, 7.606], [1.128, 8.597, 5.367], [0.734, 1.094, 12.851], [5.718, 0.02, 5.626], [2.946, 6.941, 5.276], [4.613, 2.722, 19.78], [2.097, 6.854, 16.659], [6.47, 9.274, 22.127], [8.247, 5.458, 20.334], [1.267, 7.981, 20.132], [6.468, 4.027, 22.129], [9.645, 5.195, 14.544], [8.22, 3.701, 23.94], [8.22, 8.952, 23.94], [4.718, 5.141, 22.422], [4.678, 9.461, 16.284], [3.081, 8.052, 18.171], [9.98, 1.497, 19.785], [9.969, 9.275, 22.124], [1.226, 1.259, 23.887], [8.218, 10.39, 22.414], [1.133, 4.117, 18.406], [2.886, 1.602, 19.766], [8.274, 4.103, 18.752], [9.972, 1.3, 21.933], [4.72, 1.259, 23.886], [2.966, 4.028, 22.129], [2.954, 0.05, 18.479], [6.745, 0.186, 14.121], [4.72, 10.389, 22.415], [1.202, 0.19, 20.301], [1.217, 3.699, 23.947], [9.887, 2.852, 18.212], [7.523, 3.11, 14.47], [6.469, 6.551, 21.938], [2.968, 7.805, 23.519], [0.572, 7.647, 17.67], [2.968, 2.552, 23.514], [3.516, 2.559, 15.997], [9.969, 2.554, 23.515], [6.274, 0.304, 18.201], [1.312, 9.352, 18.655], [1.215, 8.952, 23.941], [1.219, 5.139, 22.422], [10.128, 6.702, 19.799], [8.106, 9.701, 16.485], [2.972, 1.305, 21.927], [8.103, 0.17, 20.16], [3.022, 6.755, 19.864], [4.715, 3.699, 23.943], [6.558, 6.861, 19.802], [4.684, 9.365, 18.668], [9.972, 4.024, 22.128], [8.212, 1.262, 23.884], [1.265, 5.365, 20.232], [1.225, 6.511, 23.891], [1.218, 10.391, 22.414], [4.712, 7.938, 20.126], [2.974, 6.555, 21.935], [2.968, 9.279, 22.132], [9.969, 6.551, 21.937], [8.221, 6.511, 23.893], [2.632, 2.742, 17.924], [6.432, 1.607, 19.805], [6.467, 1.301, 21.928], [4.72, 8.948, 23.94], [6.47, 7.803, 23.519], [8.256, 2.68, 20.192], [9.898, 5.349, 18.373], [9.969, 7.807, 23.516], [2.843, 5.548, 18.243], [4.777, 0.19, 20.28], [6.467, 2.554, 23.512], [8.221, 5.141, 22.42], [4.719, 6.508, 23.897], [1.182, 2.706, 19.998], [6.634, 5.509, 18.337], [8.151, 9.489, 18.456], [5.443, 1.698, 15.801], [4.706, 6.984, 13.281], [7.446, 1.47, 12.01], [1.014, 4.629, 14.358], [4.477, 4.208, 16.563], [8.374, 4.412, 13.312], [2.413, 6.963, 11.818], [6.627, 2.991, 18.286], [2.397, 8.505, 15.55], [2.984, 2.336, 11.406], [4.178, 2.606, 13.906], [4.743, 5.428, 20.175], [10.041, 10.356, 18.427], [2.602, 1.514, 13.208], [4.962, 4.272, 18.435], [3.804, 4.796, 12.163], [7.712, 9.825, 12.621], [6.378, 0.01, 16.115], [2.693, 0.689, 15.962], [8.52, 7.906, 19.642], [6.073, 2.08, 13.733], [3.562, 10.295, 13.78], [6.428, 8.31, 18.36]]}, "structure_after_r2SCAN": {"cell_angstrom": [10.5, 10.5, 29.0], "elements": "O Si O Si O O O O O O Si O Si O O O O Si O Si O O O Si O O Si O O O O Si Si Si O O Si O Si O O O O O O O Si Si Si O Si O Si Si O Si O O O O Si O Si Si O O O O O O Si O O Hf O O O O O O O Hf O O Hf O O Hf Hf Hf Hf O O O O O Hf O O O O O Hf O Hf Hf Hf O Hf O Hf Hf O O O Hf O Hf Hf O O O O Hf O O O O O O Hf O O Hf O O Hf O O Hf Hf O O O Sn O O O Sn O Sn O O O O O O O Sn Sn O Sn Sn O O Sn O O", "tags": "100011000101101101011011100110011111000111001110001001111000010000000100112112122211122211122211212112212121122112112112212212222112221121122211111111111111111111111111", "positions_angstrom": [[0.936, 3.425, 9.978], [8.499, 0.38, 6.276], [6.005, 5.307, 7.868], [9.253, 5.872, 6.811], [9.305, 3.6, 11.734], [7.022, 3.483, 9.678], [2.183, 1.842, 8.057], [8.112, 10.235, 7.719], [0.698, 2.908, 6.136], [6.35, 8.82, 8.878], [9.8, 2.844, 6.983], [2.175, 2.978, 14.634], [0.968, 1.997, 9.189], [5.594, 0.103, 7.25], [1.069, 4.704, 12.309], [9.669, 9.94, 11.973], [1.512, 9.627, 7.725], [6.834, 8.233, 10.286], [10.091, 1.973, 8.32], [9.633, 7.023, 9.634], [4.437, 4.036, 9.718], [7.318, 10.379, 5.264], [6.534, 1.001, 9.56], [4.17, 3.566, 11.258], [6.534, 9.51, 11.233], [7.854, 5.862, 5.979], [1.434, 7.113, 5.962], [1.587, 5.047, 16.34], [2.938, 8.4, 9.65], [1.994, 0.681, 5.696], [9.397, 4.352, 7.35], [1.89, 8.121, 10.85], [0.597, 0.113, 11.706], [10.612, 4.317, 11.058], [5.611, 2.768, 11.617], [6.134, 6.961, 11.003], [5.011, 2.874, 6.061], [5.503, 6.865, 5.761], [4.252, 7.87, 5.769], [8.428, 7.859, 10.318], [0.498, 7.814, 10.054], [0.8, 0.799, 10.25], [9.069, 6.907, 8.074], [4.816, 9.271, 5.053], [1.692, 9.418, 11.767], [2.703, 6.094, 14.269], [6.389, 6.9, 12.641], [2.5, 8.381, 8.117], [2.096, 2.129, 6.452], [8.59, 2.023, 6.254], [3.528, 6.28, 12.847], [5.71, 4.23, 5.48], [5.738, 3.947, 8.744], [3.663, 9.918, 15.275], [7.464, 7.965, 13.237], [6.826, 2.159, 10.63], [9.929, 5.564, 10.254], [1.685, 7.072, 7.581], [0.053, 6.23, 5.843], [9.991, 10.393, 5.97], [1.025, 9.971, 6.195], [6.93, 5.406, 12.957], [6.66, 10.376, 8.432], [6.28, 5.552, 6.267], [3.852, 8.416, 7.236], [5.303, 1.534, 5.179], [3.381, 3.003, 6.027], [5.571, 2.79, 7.606], [1.128, 8.597, 5.367], [0.95, 1.113, 12.92], [5.718, 0.02, 5.626], [2.946, 6.941, 5.276], [5.041, 2.837, 19.656], [2.47, 6.913, 16.57], [6.922, 9.404, 22.022], [8.673, 5.585, 20.231], [1.722, 8.114, 20.046], [6.919, 4.157, 22.023], [9.881, 5.237, 14.567], [8.672, 3.831, 23.834], [8.672, 9.082, 23.834], [5.17, 5.272, 22.316], [5.054, 9.573, 16.204], [3.512, 8.139, 18.074], [10.417, 1.596, 19.683], [10.42, 9.405, 22.018], [1.678, 1.389, 23.781], [8.67, 10.52, 22.308], [1.544, 4.212, 18.347], [3.316, 1.708, 19.666], [8.717, 4.204, 18.68], [10.424, 1.431, 21.827], [5.172, 1.389, 23.781], [3.418, 4.158, 22.024], [3.398, 0.154, 18.377], [6.969, 0.24, 14.068], [5.172, 10.519, 22.309], [1.645, 0.302, 20.18], [1.669, 3.829, 23.841], [10.32, 2.933, 18.125], [7.812, 3.091, 14.407], [6.921, 6.681, 21.832], [3.42, 7.935, 23.413], [0.975, 7.702, 17.65], [3.42, 2.682, 23.408], [3.85, 2.687, 15.928], [10.421, 2.685, 23.409], [6.681, 0.416, 18.121], [1.757, 9.455, 18.543], [1.666, 9.082, 23.835], [1.671, 5.27, 22.316], [10.582, 6.838, 19.681], [8.49, 9.883, 16.383], [3.423, 1.435, 21.821], [8.544, 0.283, 20.041], [3.454, 6.861, 19.759], [5.166, 3.829, 23.837], [7.004, 6.968, 19.69], [5.108, 9.456, 18.582], [10.424, 4.154, 22.022], [8.664, 1.392, 23.778], [1.704, 5.494, 20.141], [1.677, 6.642, 23.785], [1.67, 10.521, 22.308], [5.151, 8.042, 20.029], [3.425, 6.685, 21.829], [3.419, 9.41, 22.026], [10.42, 6.681, 21.831], [8.673, 6.641, 23.787], [3.026, 2.822, 17.854], [6.859, 1.717, 19.712], [6.919, 1.432, 21.822], [5.172, 9.079, 23.834], [6.922, 7.933, 23.413], [8.693, 2.79, 20.105], [10.329, 5.434, 18.309], [10.421, 7.937, 23.41], [3.234, 5.643, 18.148], [5.215, 0.31, 20.186], [6.919, 2.684, 23.406], [8.673, 5.271, 22.314], [5.171, 6.638, 23.791], [1.608, 2.816, 19.936], [7.076, 5.622, 18.225], [8.583, 9.605, 18.334], [5.764, 1.83, 15.774], [4.884, 7.067, 13.264], [7.587, 1.498, 11.916], [1.248, 4.692, 14.321], [4.842, 4.343, 16.474], [8.592, 4.492, 13.332], [2.561, 7.006, 11.786], [7.067, 3.096, 18.19], [2.742, 8.619, 15.546], [3.085, 2.4, 11.464], [4.447, 2.628, 13.865], [5.19, 5.535, 20.053], [10.477, 10.444, 18.32], [2.826, 1.526, 13.246], [5.424, 4.379, 18.315], [3.972, 4.854, 12.201], [7.864, 9.828, 12.567], [6.739, 0.16, 16.061], [3.042, 0.802, 15.846], [8.961, 8.025, 19.519], [6.332, 2.131, 13.64], [3.866, 10.325, 13.693], [6.868, 8.424, 18.259]]}, "run_times": ["melt and quench of 2 cells with the learned potential PET-MAD, 64 runs (168 atoms): 2,210 to 6,397 s each on 4 vCPUs (AMD EPYC, Intel Xeon).", "r²SCAN relaxation, 126 runs (168 atoms): 108 to 1,826 s each on 16 vCPUs (AMD EPYC, Intel Xeon).", "HSE06 single point, 4 runs (168 atoms): 455 to 894 s each on 16 vCPUs (AMD EPYC, Intel Xeon)."]}